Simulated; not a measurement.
{"formula": "TlF", "space_group": "P4/nmm", "property": "orbital make-up of the electronic states", "method": {"name": "r²SCAN+rVV10, with Löwdin's projections of the states", "program": "our DFT code", "known_error": "In our tests on 61 crystals, our DFT code and VASP agreed within 0.05 eV on a centre and 1 point on a share nine times in ten, but another choice of orbitals often changes a share by 10 to 60% of itself, and typically moves a centre by 0.1 eV, or by 0.3 for an early metal's d and 0.7 for a metal's p."}, "notes": ["Our DFT code projects the states on free atoms' orbitals, made orthogonal by Löwdin's method, and our own script averages over energy, so counts and shares are approximate.", "A shell's centre is the mean energy of the middle 80% of its filled states, over all its element's atoms, and its marks are the means around their 10% and 90% points. Its count includes its share of the bonds, so a formally empty shell has one too.", "What a shell has below the lowest energy that is counted, as in the 2s bands of N, O and F, is left out, so its count can be short.", "Energies are from the valence-band top, and states are counted down to −12 eV, or −17 for Tl 6s. A shell may have gaps between its marks, so its centre is a mean and needn't be a level. Weight in a distant band can pull a mark far out, and the centre too.", "The shares of the highest filled and the lowest empty state are means over any states that are degenerate with them. Those within 0.3 eV can differ, since a flatter band nearby can outweigh that state.", "The rest of the states lies in shells that aren't named, such as most elements' outer s, or in no orbital, as between the atoms.", "These states are calculated without spin–orbit coupling, which would split Tl 6p.", "The remaining notes are on the crystal's structure and ground state.", "Without spin–orbit coupling, the gap in r²SCAN+rVV10 of a halide of Tl or Pb is typically about 10% too narrow.", "With spin–orbit coupling a gap in r²SCAN+rVV10 is usually too narrow, so it needn't be nearer the real one than the gap without."], "structure": {"origin_choice": 2, "cell": {"a": 3.643, "c": 6.131}, "sites": [["Tl", "2c", 0.25, 0.25, 0.2395], ["F", "2c", 0.25, 0.25, 0.6343]], "relaxed_in": "r²SCAN+rVV10", "starting_structure": "a calculated one from the Materials Project"}, "values": {"filled_shells": {"Tl 6s": {"electrons_per_atom": 1.7, "centre_eV": -2.52, "lower_mark_eV": -5.1, "upper_mark_eV": -0.2}, "Tl 6p": {"electrons_per_atom": 0.7, "centre_eV": -2.89, "lower_mark_eV": -5.0, "upper_mark_eV": -0.6}, "F 2p": {"electrons_per_atom": 5.6, "centre_eV": -2.75, "lower_mark_eV": -4.6, "upper_mark_eV": -1.1}}, "shares_within_0.3_eV_of_the_valence_band_top_percent": {"Tl 6s": 55, "F 2p": 39, "Tl 6p": 5, "the rest": 1}, "shares_within_0.3_eV_of_the_conduction_band_bottom_percent": {"Tl 6p": 81, "F 2p": 6, "Tl 6s": 2, "the rest": 11}, "shares_of_the_highest_filled_state_percent": {"Tl 6s": 57, "F 2p": 38, "Tl 6p": 4, "the rest": 1}, "shares_of_the_lowest_empty_state_percent": {"Tl 6p": 83, "F 2p": 4, "the rest": 12}}, "ground_state": {"method": "r²SCAN+rVV10", "program": "our DFT code", "energy_above_hull_meV_per_atom": 0, "magnetic_order": "none"}, "run_times": {"this_property": ["Our DFT code, r²SCAN+rVV10 single point with density of states (4 atoms, 196 k-points, 2,025-point k-mesh for the density of states): 10 s on 4 vCPUs (AMD EPYC)."]}}